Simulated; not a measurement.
{"formula": "MoOI2", "space_group": "C2/m", "property": "plasma frequency and Fermi velocity", "method": {"name": "r²SCAN+U+rVV10 (U = 2.7 eV on Mo)", "program": "The DFT code and BoltzTraP2 26.3.1", "known_error": "In our tests on 28 metals, its plasma frequencies missed the measured ones by 13% in the median and were mostly too high, most of all in the magnets Fe and FeSn, at 1.7 and 2.6 times the measured."}, "notes": ["BoltzTraP2 interpolated the bands from 396 irreducible k-points. The sums over the Fermi surface are at 300 K, without spin–orbit coupling. The plasma frequency is Drude's, unscreened. All electrons are taken to have one mean free path λ, which isn't calculated. Correlations that make electrons heavier are left out.", "These figures depend on the U, and this method can leave a real Mott insulator metallic.", "These are the figures of the magnetic order that is given, and can change much with that order.", "The remaining notes are on the crystal's structure and ground state.", "r²SCAN+U+rVV10 can choose the wrong magnetic order, or give one to a crystal that really has none."], "caution": "Some of these results are doubtful; see the notes after them.", "values": {"plasma_frequency_eV": 2.7, "rms_fermi_velocity_1e5_m_per_s": 7.92, "resistivity_times_mean_free_path_1e-16_ohm_m2": 54.1, "lowest_plasma_frequency_eV": 0.04, "highest_plasma_frequency_eV": 4.67, "resistivity_times_mean_free_path_along_best_axis_1e-16_ohm_m2": 18.1, "resistivity_times_mean_free_path_along_worst_axis_1e-16_ohm_m2": null}, "structure": {"cell": {"a": 14.573, "b": 3.841, "c": 8.025, "beta": 106}, "sites": [["Mo", "4i", 0.0003, 0, 0.2538], ["O", "4i", 0.4996, 0, 0.7459], ["I", "4i", 0.1405, 0, 0.0696], ["I", "4i", 0.1443, 0, 0.5729]], "relaxed_in": "r²SCAN+U+rVV10 (U = 2.7 eV on Mo)", "starting_structure": "a calculated one from the Open Quantum Materials Database"}, "ground_state": {"method": "r²SCAN+U+rVV10", "program": "dft", "energy_above_hull_meV_per_atom": 163, "magnetic_order": "antiferromagnetic"}, "notes_on_the_results": {"notes": ["The plasma frequency is 4.67 eV along b, 0.10 along a and 0.04 normal to the ab plane, with a root mean square of 2.70. On their own k-mesh, these sums have 0.12 states per eV and atom at the Fermi level.", "The resistivity times λ is 18.1 × 10⁻¹⁶ Ω m² along b, 12000 at 2° from a and 63000 at 2° from the normal to the ab plane, with a harmonic mean of 54.1. A product of over 999 isn't given as a value, since it is only rough, and the k-mesh's noise can make it far too low.", "A plasma frequency under 0.2 eV may be mostly the k-mesh's noise.", "Its free electrons move almost only along one direction. Such a metal often opens a gap by a Peierls distortion, which needs a larger cell or less symmetry than the relaxation allows.", "The remaining notes are on the crystal's structure and ground state.", "A U works against bonds between atoms of Mo or W, and favours moments in their place. In this crystal, atoms of Mo or W have moments, and their polyhedra share edges or faces. Not all such neighbours really bond. But if these do, their moments, their couplings and the gap may be false, and a form with shorter bonds may be more stable. An oxide may also seem much more stable than it is: of 36 with such moments, the U lowered the energy above the hull in 28, and by over 100 meV per atom in 11.", "The crystal comes out as a metal with its U, which suits insulators: a U favours moments, and an order of charges or orbitals that would open a gap can be missed."]}, "run_times": {"this_property": ["r²SCAN+U+rVV10 single point with band energies, 5 runs (16 atoms, 300 k-points, spin-polarised): from 1.7 min (bands at 148 k-points) to 3.8 min (bands at 320 k-points) on 16 vCPUs (Intel Xeon), summing to 13 min.", "BoltzTraP2, band interpolation and Boltzmann transport, 3 runs (16 atoms, 8 bands): from 3 s (64 irreducible k-points) to 3 s (396 irreducible k-points) on 4 vCPUs (AMD EPYC), summing to 9 s.", "Together these used 3.6 vCPU-hours."]}}